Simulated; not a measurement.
{"film": "amorphous In–Ga–Zn oxide (In:Ga:Zn = 2:1:2)", "defect": "an oxygen vacancy", "method": "Plane-wave PAW DFT in VASP 6.6.1, with the potentials In_d, Ga_d_GW, Zn, O and H, at 450 eV, in a periodic amorphous cell of about 72 metal atoms, made self-consistent at the one k-point (¼, ¼, ¼). Each run begins with a rough one in PBEsol, which in a charged cell gives a BRMIX warning, as it starts from neutral atoms. Every run is a single point at a structure that r²SCAN relaxed in our DFT code, in a cell that a learned potential had quenched. A defect's structure is a minimum from a search about one site. It needn't be the lowest there, nor its charge the stable one. The cell has one defect for about 100 O, and a uniform background cancels any charge. Its O are matched to the perfect film's by the least movement, which also names any vacant site, and a distance from the defect is from the nearest of that site and its H. r²SCAN and LAK are meta-GGAs, and HSE06 is a screened hybrid. A quadrupole coupling, as NMR sees it, is C_Q = eQV_zz/h, where V_zz is the largest principal value in size of the electric field gradient at the nucleus, with the atoms at rest and no spin. η is that tensor's asymmetry, from 0 to 1, and near 1 the sign of C_Q means little. Q is 2.85783 for ²H, −25.58 for ¹⁷O, 772 for ¹¹⁵In, 107 for ⁷¹Ga and 122 for ⁶⁷Zn, in mb (Pyykkö, Mol. Phys. 116, 1328, 2018), the last good to 8%. The cores are frozen, so their polarisation is left out. The atoms described are any H, any hydroxyl's O, the nearest metal to any H on metal and, where electrons are trapped, the nearby metal or pair of metals whose spheres gain most s electrons in r²SCAN. Beside an H, those must also match the metals that hold the electrons in our DFT code. If that leaves no O or no metal, the most changed one is added, which is that within 4 Å whose 1s level the defect moves most, up or down. In, Ga and Zn count as bonded to O within 2.65, 2.35 and 2.5 Å, and to H within 2.45, 2.2 and 2.25, and H to O within 1.3.", "film's_making": "The film is modelled by 7 cubic, periodic and stoichiometric cells of 161 atoms, with no surface and no hydrogen of their own. A learned potential cooled each from a melt, at 10 K/ps from 1,900 to 700 K, at no pressure. 1 more of this film's cells was dropped for beginning to crystallise. r²SCAN relaxed the cells to zero pressure, though a cube keeps a shear stress of about 1 GPa, and aged them: it put a vacancy (neutral, and +2) or a proton at each O, or a hydride beside each metal atom, relaxed, undid that and relaxed again, and kept any form that was over 0.04 eV lower with no O–O or metal–metal bond. A wider search can still find lower ones. A sputtered or ALD film isn't made so, and its structure may differ.", "known_errors": "Against PySCF's r²SCAN with all electrons in 11 small molecules, the gradients at In, Ga and Zn were on average 10 to 12% too small with the usual potentials, and 2 to 4% with semicore ones, which free the next s and p shells. With either they were about 4% too small at O, and 3% too large at H. In four cells of amorphous InGaZnO₄, semicore potentials raised In's by 10%, Ga's by 9% and Zn's by 4%. No value here is corrected for that. In five defects' cells with the usual potentials, a cutoff of 600 eV or four k-points moved an element's in r²SCAN by under 1% on average. No larger cell was tried, and no second code has repeated a film.", "lab_check": "Against seven measured couplings of Zn, Ga and O in crystalline oxides and hydroxides, r²SCAN's median miss was 20%, which misses our bar of 15%, LAK's 20% and HSE06's 18%. r²SCAN's were 20 to 26% too small at three Ga, 43% at the one Zn, and up to 17% too large at three O. With semicore potentials, which we tried afterwards, its median miss was 18%. We found none at In or H, or in a film.", "series": "Quadrupole couplings: oxygen vacancies in amorphous In–Ga–Zn oxide (In:Ga:Zn = 2:1:2)", "cell": {"name": "cell 6, site 87", "atoms_with_no_defect": "In28 Ga14 Zn28 O91", "side_Å": 12.82, "film's_density_g/cm³": 6.03}, "charge": "+2", "metals_about_the_vacant_site_in_the_perfect_film": "In3", "atoms_within_4_Å_of_the_defect_or_described_below,_by_their_numbers_in_this_cell,_xyz_in_Å": "the vacant site: 0.00 0.00 0.00; O 138: 1.18 -0.37 1.89; In 12: -0.13 1.57 -1.71; In 14: 2.30 -0.45 0.21; In 9: -0.51 0.69 2.33; O 93: 1.87 1.39 -0.88; O 128: -0.30 -0.28 -2.69; O 145: 1.77 -2.02 -1.16; O 105: -3.12 -0.40 -0.13; Zn 43: -2.32 -1.96 0.90; O 74: -1.83 -0.94 2.47; O 76: 0.71 2.57 1.91; O 124: -2.03 1.97 1.71; O 114: -0.84 -3.19 0.51; O 131: -2.28 1.54 -1.93; In 21: -0.20 -3.06 -1.42; O 156: -0.25 3.34 -0.60; Zn 46: 1.58 3.09 0.18; In 17: -3.26 1.76 -0.03; In 26: -2.84 -0.58 -2.30; Zn 69: 1.62 -1.48 -3.10; O 113: -2.17 -2.59 -2.06", "about_this_form": ["The film doesn't go back once this defect is undone, so its changes include a lasting rearrangement."], "nuclei": [{"nucleus": "¹⁷O of atom 76", "is": "the most changed O within 4 Å", "neighbours_(and_how_many_O_each_metal_has)": "Ga at 1.82 Å (4 O), Zn at 2.01 Å (4 O), In at 2.28 Å (5 O), In at 2.46 Å (6 O)", "from_the_defect_Å": 3.28, "in_the_perfect_film": "Ga at 1.85 Å (5 O), Zn at 1.97 Å (4 O), In at 2.20 Å (6 O), In at 2.58 Å (6 O)", "moved_from_there_Å": 0.33, "in_the_perfect_film_in_r²SCAN": {"C_Q_MHz": 3.64, "η": 0.69}, "C_Q_MHz": {"r²SCAN": 3.0, "LAK": 2.78, "HSE06": 3.15}, "η": {"r²SCAN": 0.64, "LAK": 0.67, "HSE06": 0.65}}, {"nucleus": "¹¹⁵In of atom 12", "is": "the most changed metal within 4 Å", "neighbours": "O at 2.09, 2.10, 2.14, 2.16 and 2.18 Å; nearest metal Zn at 2.96 Å", "from_the_defect_Å": 2.33, "in_the_perfect_film": "O at 2.12, 2.13, 2.16, 2.18, 2.19 and 2.35 Å; nearest metal Zn at 2.92 Å", "moved_from_there_Å": 0.22, "in_the_perfect_film_in_r²SCAN": {"C_Q_MHz": 93, "η": 0.48}, "C_Q_MHz": {"r²SCAN": 262, "LAK": 260, "HSE06": 280}, "η": {"r²SCAN": 0.9, "LAK": 0.91, "HSE06": 0.92}}], "other_atoms_within_4_Å": {"columns": "the atom (and its neighbours), its distance from the defect in Å, C_Q in MHz in the perfect film in r²SCAN, the same here in r²SCAN, LAK and HSE06, and η here in r²SCAN", "rows": ["O 138 (In2Zn, was In2GaZn) 2.26 -1.97 5.69 5.22 5.93 0.33", "In 14 (5 O, was 6 O) 2.35 -143 140 138 146 0.78", "In 9 (5 O, was 6 O) 2.48 159 186 183 196 0.98", "O 93 (In3Zn) 2.49 -2.35 2.26 2.16 2.37 0.30", "O 128 (In3Zn, was In2Zn) 2.72 2.85 3.06 2.94 3.24 0.57", "O 145 (In3Zn) 2.93 2.53 -2.23 -2.12 2.41 0.97", "O 105 (In2Zn2) 3.15 2.07 2.20 2.10 2.28 0.32", "Zn 43 (4 O, was 5 O) 3.17 25.7 25.4 25.8 25.6 0.31", "O 74 (InGaZn) 3.22 4.52 5.16 4.73 5.39 0.22", "O 124 (In3Zn) 3.31 1.97 2.23 2.14 2.27 0.37", "O 114 (In2Zn) 3.34 3.74 4.47 4.14 4.63 0.41", "O 131 (In4) 3.37 2.08 -2.17 -2.03 -2.28 0.65", "In 21 (5 O) 3.38 -253 -289 -286 -306 0.43", "O 156 (In3Zn) 3.40 -2.43 -3.13 -2.90 -3.36 0.15", "Zn 46 (4 O) 3.48 16.5 -18.7 -18.9 -19.6 0.36", "In 17 (5 O) 3.71 -183 -153 -150 -163 0.81", "In 26 (6 O, was 5 O) 3.71 159 -230 -227 -244 0.82", "Zn 69 (5 O, was 4 O) 3.80 -25.7 20.5 20.9 20.6 0.41", "O 113 (In3, was In3Zn) 3.95 4.76 3.34 3.10 3.57 0.35"]}, "run_times": ["r²SCAN ground state, with core levels and field gradients, in VASP, 2 runs (160 to 161 atoms): 481 to 663 s each on 16 vCPUs (AMD EPYC, Intel Xeon).", "LAK ground state, with core levels and field gradients, in VASP (160 atoms): 690 s on 16 vCPUs (Intel Xeon).", "HSE06 ground state, with core levels and field gradients, in VASP (160 atoms): 2,799 s on 16 vCPUs (Intel Xeon)."]}